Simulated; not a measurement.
{"formula": "PrOs4Sb12", "space_group": "Im-3", "property": "Mössbauer parameters", "of": {"nucleus": "189Os"}, "method": {"name": "r²SCAN", "program": "our DFT code", "known_error": "These runs use's own PAW data, which differ from the ground state's."}, "notes": ["The parameters are for atoms at rest. Velocities are for the γ ray of 36.2 keV. The coupling is eQVzz, for the ground level's tabulated quadrupole moment Q of +860 mb (Stone, IAEA, INDC(NDS)-0833, 2021).", "The isomer shift is against a source of ¹⁸⁹Ir, from the density at the nucleus by a straight line that is fitted to the measured shifts of 5 sites. So few sites, none of them in an alloy, make the known error itself unsure, and three of them are complex ions, which we calculated in salts of our own choice. We haven't compared this nucleus's calculated couplings with measured ones. Any hyperfine field from the 4f moments of Pr is left out.", "Spin–orbit coupling is left out, which can move the gradients at and beside Os and Sb. In our tests it moved some heavy elements' by next to nothing, and Bi's in Bi₂Se₃ by over half.", "The remaining notes are on the crystal's structure and ground state.", "Pr is calculated as trivalent, with its 4f electrons held in the core, so their moment and levels are left out. Its PAW file is pslibrary's, regenerated with an added f projector that was set by agreement with VASP.", "The ground state's values with spin–orbit coupling are our DFT code's without it, plus the changes that VASP finds in r²SCAN, since our DFT code can't add it with our PAW files that hold 4f electrons in the core."], "structure": {"cell": {"a": 9.365}, "sites": [["Pr", "2a", 0, 0, 0], ["Os", "8c", 0.25, 0.25, 0.25], ["Sb", "24g", 0, 0.1567, 0.34]], "relaxed_in": "r²SCAN", "starting_structure": "a calculated one from the Materials Project"}, "values": {"sites": {"Os": {"isomer_shift_mm_per_s": 0.75, "quadrupole_coupling_mm_per_s": 9.86, "Vzz_1e21_V_per_m2": 13.8, "asymmetry": 0, "Vzz_axis": "along ⟨111⟩"}}}, "ground_state": {"method": "r²SCAN", "program": "our DFT code", "energy_above_hull_meV_per_atom": 0, "magnetic_order_without_4f_moments": "none"}, "notes_on_the_results": {"notes": ["By Löwdin's projections in our DFT code, Os's d orbitals hold 7.36 electrons, and dxy + dx²−y² − (dxz + dyz)/2 − dz² is +0.08, with z along the axis of Vzz. These counts move charge from anions to cations, so they compare only between sites with like neighbours, and to about 0.03 electron. A positive imbalance makes Vzz more positive, but uneven p orbitals, which aren't counted, often outweigh it.", "The remaining notes are on the crystal's structure and ground state.", "The ground state's Fermi level lies about 0.6 eV below a gap of about 0.4 eV, with 1 hole between them for every 17 atoms."]}, "run_times": {"this_property": ["Our DFT code, r²SCAN single point with electric field gradients (17 atoms, 8×8×8 k-mesh): 88 s on 4 vCPUs (Intel Xeon).", "Our DFT code, r²SCAN single point with electric field gradients on a coarser k-mesh as a check (17 atoms, 6×6×6 k-mesh): 60 s on 4 vCPUs (Intel Xeon).", "Our DFT code, r²SCAN single point (17 atoms, 6×6×6 k-mesh): 36 s on 4 vCPUs (AMD EPYC).", "Together these used 12 vCPU-minutes."]}}